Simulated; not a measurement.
{"formula": "LaPt4Al6", "space_group": "P-6m2", "property": "electric field gradients and quadrupole couplings", "method": {"name": "r²SCAN", "program": "dft", "known_error": "These runs use's own PAW data, which differ from the ground state's."}, "notes": ["The gradients are for atoms at rest. Vzz is the tensor's principal value of largest size. A coupling is the size of eQVzz/h, for the isotope's tabulated quadrupole moment Q (Stone, IAEA, INDC(NDS)-0833, 2021). A site's number counts its element's sites in the structure's order.", "Spin–orbit coupling is left out, which can move the gradients at and beside Pt. In our tests it moved some heavy elements' by next to nothing, and Bi's in Bi₂Se₃ by over half."], "caution": "Some of these results are doubtful; see the notes after them.", "structure": {"cell": {"a": 7.289, "c": 4.072}, "sites": [["La", "1a", 0, 0, 0], ["Pt", "1c", "1/3", "2/3", 0], ["Pt", "3k", 0.7983, 0.2017, 0.5], ["Al", "3j", 0.5334, 0.4666, 0], ["Al", "3k", 0.2022, 0.7978, 0.5]], "relaxed_in": "r²SCAN", "starting_structure": "a guess, made by putting other elements into another crystal's structure, and relaxing or resizing it with learned potentials"}, "values": {"sites": {"La": {"Vzz_1e21_V_per_m2": -10.5, "asymmetry": 0.0, "isotope": "139La", "quadrupole_coupling_size_MHz": 52.4, "highest_NQR_line_MHz": 11.2}, "Pt1": {"Vzz_1e21_V_per_m2": -16.7, "asymmetry": 0.0, "Vzz_axis": "along c"}, "Pt2": {"Vzz_1e21_V_per_m2": 9.65, "asymmetry": 0.72, "Vzz_axis": "along c"}, "Al1": {"Vzz_1e21_V_per_m2": 0.95, "asymmetry": 0.63, "isotope": "27Al", "quadrupole_coupling_size_MHz": 3.38, "highest_NQR_line_MHz": 0.952}, "Al2": {"Vzz_1e21_V_per_m2": 0.53, "asymmetry": 0.61, "isotope": "27Al", "quadrupole_coupling_size_MHz": 1.89, "highest_NQR_line_MHz": 0.534}}}, "ground_state": {"method": "r²SCAN", "program": "dft", "energy_above_hull_meV_per_atom": 12, "magnetic_order": "none"}, "notes_on_the_results": {"notes": ["By Löwdin's projections in the DFT code, Pt1's d orbitals hold 9.02 electrons, and dxy + dx²−y² − (dxz + dyz)/2 − dz² is +0.01, with z along the axis of Vzz; Pt2's d orbitals hold 9.03 electrons, and dxy + dx²−y² − (dxz + dyz)/2 − dz² is −0.03, with z along the axis of Vzz. These counts move charge from anions to cations, so they compare only between sites with like neighbours, and to about 0.03 electron. A positive imbalance makes Vzz more positive, but uneven p orbitals, which aren't counted, often outweigh it.", "The gradient at Pt1 and Pt2 is what is left of large parts that cancel.", "At La, Al1 and Al2, a coarser mesh of k-points may change the gradient by up to a quarter, or by 0.04 × 10²¹ V/m² where it is small.", "We haven't compared a gradient at Pt1 and Pt2 with measurement, so the known error doesn't cover it."]}, "run_times": {"this_property": ["r²SCAN single point with electric field gradients (11 atoms, 1,296 k-points): 46 s on 4 vCPUs (Intel Xeon).", "r²SCAN single point with electric field gradients on a coarser k-mesh as a check (11 atoms, 588 k-points): 15 s on 4 vCPUs (Intel Xeon).", "r²SCAN single point (11 atoms, 588 k-points): 36 s on 4 vCPUs (AMD EPYC).", "Together these used 6.5 vCPU-minutes."]}}